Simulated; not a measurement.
{"formula": "CoNi3Pt12", "space_group": "P4/mmm", "property": "orbital make-up of the electronic states", "method": {"name": "r²SCAN, with Löwdin's projections of the states", "program": "our DFT code", "known_error": "In our tests on 61 crystals, our DFT code and VASP agreed within 0.05 eV on a centre and 1 point on a share nine times in ten, but another choice of orbitals often changes a share by 10 to 60% of itself, and typically moves a centre by 0.1 eV, or by 0.3 for an early metal's d and 0.7 for a metal's p."}, "notes": ["Our DFT code projects the states on free atoms' orbitals, made orthogonal by Löwdin's method, and our own script averages over energy, so counts and shares are approximate.", "A shell's centre is the mean energy of the middle 80% of its filled states, over all its element's atoms, and its marks are the means around their 10% and 90% points. Its count includes its share of the bonds, so a formally empty shell has one too.", "Energies are from the Fermi level, and states are counted down to −12 eV. A shell may have gaps between its marks, so its centre is a mean and needn't be a level. Weight in a distant band can pull a mark far out, and the centre too.", "Densities of states are of both spins, and are converged to about 5%, except beside narrow peaks and in dips. Those at the Fermi level are averaged over about 0.1 eV, so beside a steep edge they take in its tail.", "The rest of the states lies in shells that aren't named, such as most elements' outer s, or in no orbital, as between the atoms. Most metals' empty p shells aren't projected on, so their neighbours' counts and shares take in part of that weight.", "These states are calculated without spin–orbit coupling, which would split Pt 5d.", "The remaining notes are on the crystal's structure and ground state.", "r²SCAN puts the magnetic metals Cr, Fe and Co too low in energy beside many of their compounds, so one that has been made can seem unstable, most of all where that element is among its competing phases.", "r²SCAN can give a metal moments that are too large, or that the real one lacks, and can choose the wrong order."], "caution": "The crystal's structure or ground state is in some doubt; see the notes after the results.", "structure": {"cell": {"a": 3.858, "c": 15.454}, "sites": [["Co", "1a", 0, 0, 0], ["Ni", "1b", 0, 0, 0.5], ["Ni", "2g", 0, 0, 0.2515], ["Pt", "1c", 0.5, 0.5, 0], ["Pt", "1d", 0.5, 0.5, 0.5], ["Pt", "2h", 0.5, 0.5, 0.2502], ["Pt", "4i", 0, 0.5, 0.1253], ["Pt", "4i", 0, 0.5, 0.3754]], "relaxed_in": "r²SCAN", "starting_structure": "a calculated one from the Alexandria database"}, "values": {"filled_shells": {"Co 3d": {"electrons_per_atom": 7.5, "centre_eV": -2.82, "lower_mark_eV": -5.2, "upper_mark_eV": -0.7}, "Ni 3d": {"electrons_per_atom": 8.7, "centre_eV": -2.08, "lower_mark_eV": -4.3, "upper_mark_eV": -0.5}, "Pt 5d": {"electrons_per_atom": 8.9, "centre_eV": -3.63, "lower_mark_eV": -6.2, "upper_mark_eV": -1.0}}, "states_at_the_fermi_level_per_eV_per_atom": 1.16, "mean_states_per_eV_per_atom_in_ranges_from_the_fermi_level": {"−1.5 to 0 eV": 1.34, "−0.3 to 0 eV": 1.11, "0 to 0.3 eV": 1.13, "0 to 1.5 eV": 0.65}, "shares_at_the_fermi_level_percent": {"Pt 5d": 63, "Ni 3d": 26, "Co 3d": 3, "the rest": 7}, "states_at_the_fermi_level_per_eV_per_atom_of_its_element": {"Co 3d": 0.59, "Ni 3d": 1.61, "Pt 5d": 0.97}}, "ground_state": {"method": "r²SCAN", "program": "our DFT code", "energy_above_hull_meV_per_atom": 10, "magnetic_order": "ferromagnetic"}, "notes_on_the_results": {"notes": ["Within 1.5 eV of the Fermi level the density of states, per eV and atom and averaged over about 0.1 eV, is highest (1.77) at −1.05 eV. Within 1.5 eV of the Fermi level it is lowest (0.25) at the upper end of that range.", "The remaining notes are on the crystal's structure and ground state.", "A distortion to a lower symmetry shifts atoms by up to 0.03 Å, which is averaged out in the structure that is given."]}, "run_times": {"this_property": ["Our DFT code, r²SCAN single point with density of states (64 atoms, 81 k-points, 425-point k-mesh for the density of states, spin-polarised): 1.7 h on 16 vCPUs (Intel Xeon).", "Our DFT code, r²SCAN single point with density of states (64 atoms, 224 k-points, 425-point k-mesh for the density of states, spin-polarised): 75 min on 32 vCPUs (Intel Xeon).", "Together these used 67 vCPU-hours."]}}